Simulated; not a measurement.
{"formula": "LaPd2As2", "space_group": "I4/mmm", "property": "surface energy and work function", "of": {"face": "(0 0 1)", "termination": "half a plane of La, with As at 1.25 Å beneath it as cut"}, "method": {"name": "r²SCAN on a slab", "program": "dft", "known_error": "In our r²SCAN tests, work functions were 0.2 eV too low on average and up to 0.7 (37 faces of 16 crystals), and five elements' mean surface energies within 21% of measurement; compounds' are untested."}, "notes": ["The surface stress is rough: in our test on one face of a metal, it went from 0.8 to 1.9 N/m with the mesh and the thickness.", "The cut leaves half of one plane on each side, and a face that ends in a whole plane can have very different values.", "The cut breaks 21.3 La–As (3.31 Å), 21.3 La–Pd (3.39 Å) and 5.3 As–As (2.51 Å) bonds per nm², for the two new faces together.", "The slab is bare and stoichiometric. A learned potential (PET-OMat) chose its cut and starting positions, from which r²SCAN relaxed it, with its middle held. A reconstruction may have been missed, and no other thickness was tried.", "The remaining notes are on the crystal's structure and ground state.", "A real form can lie above another if it is made at high pressure or temperature. DFT can also misrank two forms, as r²SCAN puts rutile above anatase, and hcp Co above bcc."], "caution": "The crystal's structure or ground state is in some doubt; see the notes after the results.", "values": {"surface_energy_J_per_m2": 1.08, "work_function_eV": 2.55, "tensile_surface_stress_averaged_over_directions_N_per_m": 1.0, "outer_atoms_move_out_from_slab_middle_A": {"La": -0.43}}, "structure": {"cell": {"a": 4.338, "c": 10.406}, "sites": [["La", "2a", 0, 0, 0], ["Pd", "4d", 0, 0.5, 0.25], ["As", "4e", 0, 0, 0.3794]], "relaxed_in": "r²SCAN", "starting_structure": "a calculated one from the Materials Project", "slab": {"atoms": 30, "thickness_A": 15.6, "surface_cell": {"a": 4.34, "b": 8.68, "gamma": 90.0}}}, "ground_state": {"method": "r²SCAN", "program": "dft", "energy_above_hull_meV_per_atom": 24, "magnetic_order": "none"}, "notes_on_the_results": {"notes": ["The remaining notes are on the crystal's structure and ground state.", "The crystal lies 24 meV per atom above another structure of this formula, one built by analogy with a form of LaNi₂As₂, in space group P4/nmm."]}, "run_times": {"this_property": ["The learned potential PET-OMat, first guess at the structure, which DFT may not use (5 atoms): 9 s on 4 vCPUs (AMD EPYC).", "The learned potential PET-OMat, screening and relaxations of candidate slabs, 3 runs (at most 112 atoms): from 63 s (1 face) to 3.1 min (13 faces) on 16 vCPUs, summing to 5.4 min.", "r²SCAN relaxation in a fixed cell, 4 runs (cell with vacuum): from 43 s to 1.7 min (both of those: 20 atoms, 81 k-points, 6 steps) on 16 vCPUs (AMD EPYC), summing to 4.5 min.", "r²SCAN single point, 5 runs: from 25 s (10 atoms, 1,183 k-points) to 63 s (20 atoms, 169 k-points, cell with vacuum) on 16 vCPUs (AMD EPYC), summing to 4.0 min.", "r²SCAN single point, 2 runs (5 atoms): 58 s (2,873 k-points) and 68 s (2,184 k-points) on 4 vCPUs (AMD EPYC).", "Together these used 3.8 vCPU-hours.", "These runs were for 4 cuts of its faces together."]}}